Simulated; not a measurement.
{"formula": "Y2Pt4Ga3Al", "space_group": "P-4m2", "property": "Bader charges", "method": {"name": "r²SCAN, with Bader's analysis of the density", "program": "our DFT code", "known_error": "In our tests on over 100 crystals, our DFT code's and VASP's mean charges of an element differed by 0.01 e in the median, and by about 0.3 e at most, in perchlorates, where our DFT code's match a calculation with all the electrons."}, "notes": ["Sites are numbered by element in the order of the structure's list, and are given only where an element's atoms differ by 0.05 e or more.", "A Bader charge is not an oxidation state: in a salt it's usually smaller, and in an alloy it also counts how the atoms share the space.", "Our own script averages the atoms' charges, and gives any maximum of the density on a bond between two like atoms of a non-metal or metalloid to those atoms.", "Electrons between the atoms, as in an electride, count as an atom's unless the density has a maximum there.", "The values leave out spin–orbit coupling."], "structure": {"cell": {"a": 4.105, "c": 10.81}, "sites": [["Y", "2g", 0, 0.5, 0.2516], ["Pt", "1a", 0, 0, 0], ["Pt", "1b", 0.5, 0.5, 0], ["Pt", "2g", 0, 0.5, 0.6379], ["Ga", "1c", 0.5, 0.5, 0.5], ["Ga", "2g", 0, 0.5, 0.865], ["Al", "1d", 0, 0, 0.5]], "relaxed_in": "r²SCAN", "starting_structure": "a calculated one from the Alexandria database"}, "values": {"mean_charges_e": {"Y": 1.85, "Pt": -1.68, "Ga": 0.39, "Al": 1.89}, "charges_of_unlike_sites_e": {"Pt1": -0.98, "Pt2": -0.98, "Pt3": -2.39}, "mean_basin_volumes_Å3": {"Y": 15.4, "Pt": 25.6, "Ga": 14.0, "Al": 7.0}}, "ground_state": {"method": "r²SCAN", "program": "our DFT code", "energy_above_hull_meV_per_atom": 28, "magnetic_order": "none"}, "run_times": {"this_property": ["Our DFT code, r²SCAN single point with Bader charges (10 atoms, 486 k-points): 44 s on 4 vCPUs (AMD EPYC)."]}}